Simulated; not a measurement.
{"formula": "NaBrCl3", "space_group": "P1", "property": "band gap", "method": {"name": "HSE06, without phonons or spin–orbit coupling, but for the values that name the coupling", "program": "dft", "known_error": "In our tests on 150 semiconductors to which it gave 1 to 4 eV, HSE06 missed the measured gap by 0.3 eV on average, and was up to about 1 eV too narrow in ionic ones."}, "notes": ["Coordinates of k are in the reciprocal axes of the conventional cell."], "caution": "The crystal's structure or ground state is in some doubt; see the notes after the results.", "structure": {"cell": {"a": 5.095, "b": 7.26, "c": 7.753, "alpha": 100.03, "beta": 89.56, "gamma": 103.38}, "sites": [["Na", "1a", 0, 0, 0], ["Na", "1a", 0.4514, 0.8828, 0.4909], ["Br", "1a", 0.4023, 0.2385, 0.3227], ["Br", "1a", 0.8298, 0.4092, 0.7508], ["Cl", "1a", 0.2537, 0.7367, 0.138], ["Cl", "1a", 0.499, 0.5998, 0.9718], ["Cl", "1a", 0.592, 0.0968, 0.8235], ["Cl", "1a", 0.8002, 0.4218, 0.2744], ["Cl", "1a", 1.0238, 0.7185, 0.692], ["Cl", "1a", 0.9503, 0.9707, 0.355]], "relaxed_in": "r²SCAN+rVV10", "starting_structure": "a calculated one from the Open Quantum Materials Database"}, "values": {"band_gap_eV": 3.31, "gap_type": "indirect", "valence_top_at": "zone-boundary point k = (0.5, 0, 0)", "conduction_bottom_at": "zone-boundary point k = (0, 0.5, 0)", "least_direct_gap_eV": 3.35, "least_direct_gap_at": "zone-boundary point k = (0.5, 0, 0)", "band_gap_with_spin_orbit_eV": 3.28}, "ground_state": {"method": "r²SCAN+rVV10", "program": "dft", "energy_above_hull_meV_per_atom": 71, "band_gap_eV": 2.28, "magnetic_order": "none"}, "notes_on_the_results": {"notes": ["The gap with spin–orbit coupling is HSE06's, less the 0.03 eV that the coupling takes from the gap in r²SCAN on this structure.", "The remaining notes are on the crystal's structure and ground state.", "The crystal's relaxation moved far from the starting structure."]}, "run_times": {"this_property": ["HSE06 single point with band energies (10 atoms, 40 k-points, bands at 6 k-points): 24 s on 16 vCPUs (Intel Xeon).", "r²SCAN single point (10 atoms, 40 k-points): 14 s on 4 vCPUs (Intel Xeon).", "r²SCAN single point (10 atoms, 160 k-points): 14 s on 16 vCPUs (Intel Xeon).", "r²SCAN single point with band energies, 3 runs (10 atoms, 40 k-points): from 11 s (bands at 60 k-points) to 17 s (bands at 97 k-points) on 16 vCPUs (Intel Xeon), summing to 45 s.", "r²SCAN+SOC single point with band energies (10 atoms, 40 k-points, with a search for the band edges over many further k-points): 50 s on 16 vCPUs (Intel Xeon).", "Together these used 36 vCPU-minutes.", "Of these, the runs added for a study of the band edges with spin–orbit coupling (methods run: r²SCAN, r²SCAN+SOC) used 30 vCPU-minutes.", "A calculation may also rest on runs that weren't added for it."]}}